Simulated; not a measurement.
{"formula": "CuAl3As2Se2", "space_group": "P-4m2", "property": "orbital make-up of the electronic states", "method": {"name": "r²SCAN, with Löwdin's projections of the states", "program": "our DFT code", "known_error": "In our tests on 61 crystals, our DFT code and VASP agreed within 0.05 eV on a centre and 1 point on a share nine times in ten, but another choice of orbitals often changes a share by 10 to 60% of itself, and typically moves a centre by 0.1 eV, or by 0.3 for an early metal's d and 0.7 for a metal's p."}, "notes": ["Our DFT code projects the states on free atoms' orbitals, made orthogonal by Löwdin's method, and our own script averages over energy, so counts and shares are approximate.", "A shell's centre is the mean energy of the middle 80% of its filled states, over all its element's atoms, and its marks are the means around their 10% and 90% points. Its count includes its share of the bonds, so a formally empty shell has one too.", "Energies are from the valence-band top, and states are counted down to −12 eV, or −17 for Al 3p, As 4s, As 4p and Se 4p. A shell may have gaps between its marks, so its centre is a mean and needn't be a level. Weight in a distant band can pull a mark far out, and the centre too.", "The shares of the highest filled and the lowest empty state are means over any states that are degenerate with them. Those within 0.3 eV can differ, since a flatter band nearby can outweigh that state.", "The rest of the states lies in shells that aren't named, such as most elements' outer s, or in no orbital, as between the atoms. Most metals' empty p shells aren't projected on, so their neighbours' counts and shares take in part of that weight.", "These states are calculated without spin–orbit coupling, which would split Se 4p.", "The remaining notes are on the crystal's structure and ground state.", "r²SCAN puts Cu's and Ag's filled d levels too high, so such a compound's gap is typically 0.6 to 1.1 eV too narrow, and can close."], "structure": {"cell": {"a": 3.973, "c": 11.272}, "sites": [["Cu", "1a", 0, 0, 0], ["Al", "1d", 0, 0, 0.5], ["Al", "2f", 0.5, 0.5, 0.247], ["As", "2g", 0, 0.5, 0.3728], ["Se", "2g", 0, 0.5, 0.8779]], "relaxed_in": "r²SCAN", "starting_structure": "a calculated one, made by putting other elements into a structure from the Materials Project or the Crystallography Open Database and relaxing it with the learned potential PET-OMat"}, "values": {"filled_shells": {"Cu 3d": {"electrons_per_atom": 9.8, "centre_eV": -1.54, "lower_mark_eV": -3.4, "upper_mark_eV": -0.6}, "Al 3p": {"electrons_per_atom": 1.7, "centre_eV": null, "lower_mark_eV": null, "upper_mark_eV": -2.0}, "As 4s": {"electrons_per_atom": 1.4, "centre_eV": -11.53, "lower_mark_eV": -12.2, "upper_mark_eV": -8.1}, "As 4p": {"electrons_per_atom": 3.9, "centre_eV": -3.33, "lower_mark_eV": -6.1, "upper_mark_eV": -1.7}, "Se 4p": {"electrons_per_atom": 4.7, "centre_eV": -3.8, "lower_mark_eV": -5.9, "upper_mark_eV": -1.0}}, "shares_within_0.3_eV_of_the_valence_band_top_percent": {"Cu 3d": 51, "Se 4p": 38, "As 4p": 7, "Al 3p": 2, "the rest": 3}, "shares_within_0.3_eV_of_the_conduction_band_bottom_percent": {"Al 3p": 58, "As 4s": 11, "As 4p": 3, "Se 4p": 3, "Cu 3d": 1, "the rest": 23}, "shares_of_the_highest_filled_state_percent": {"Cu 3d": 45, "Se 4p": 38, "As 4p": 13, "Al 3p": 1, "the rest": 2}, "shares_of_the_lowest_empty_state_percent": {"Al 3p": 61, "As 4s": 13, "Cu 3d": 4, "As 4p": 2, "the rest": 20}}, "ground_state": {"method": "r²SCAN", "program": "our DFT code", "energy_above_hull_meV_per_atom": 10, "magnetic_order": "none"}, "notes_on_the_results": {"notes": ["Part of Al 3p lies far down, among the s bands, which pull its lower mark down to −12.8 eV, and can pull its centre too, which comes out at −5.51 eV, so neither is given as a value."]}, "run_times": {"this_property": ["Our DFT code, r²SCAN single point with density of states (8 atoms, 147 k-points, 980-point k-mesh for the density of states): 7 s on 16 vCPUs (AMD EPYC)."]}}